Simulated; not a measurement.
{"formula": "La6IrZn5", "space_group": "Cmmm", "property": "Mössbauer parameters", "of": {"nucleus": "193Ir"}, "method": {"name": "r²SCAN", "program": "our DFT code", "known_error": "These runs use's own PAW data, which differ from the ground state's."}, "notes": ["Spin–orbit coupling is left out, which can move the gradients at and beside Ir. In our tests it moved some heavy elements' by next to nothing, and Bi's in Bi₂Se₃ by over half.", "Where the asymmetry is near 1, the signs and Vzz's axis say little."], "structure": {"cell": {"a": 5.262, "b": 15.806, "c": 7.45}, "sites": [["La", "4k", 0, 0, 0.2364], ["La", "8n", 0, 0.3429, 0.2431], ["Ir", "2b", 0.5, 0, 0], ["Zn", "2c", 0.5, 0, 0.5], ["Zn", "4i", 0, 0.1807, 0], ["Zn", "4j", 0, 0.1753, 0.5]], "relaxed_in": "r²SCAN", "starting_structure": "a calculated one from the Alexandria database"}, "values": {"sites": {"Ir": {"isomer_shift_mm_per_s": 2.29, "quadrupole_splitting_mm_per_s": -1.38, "Vzz_1e21_V_per_m2": -7.88, "asymmetry": 0.95, "Vzz_axis": "along a"}}}, "ground_state": {"method": "r²SCAN", "program": "our DFT code", "energy_above_hull_meV_per_atom": 29, "magnetic_order": "none"}, "repeats": [{"of": "a Mössbauer calculation", "report": ["Mössbauer parameters of ¹⁹³Ir, by VASP in r²SCAN, for the crystal at rest and without moments. Every atom is held where it was in our DFT code's calculation of the quadrupole splitting.", "Ir: quadrupole splitting +1.46 mm/s, from Vzz = +8.35 along b and η = 0.93.", "Vzz is in 10²¹ V/m², and the splitting is for Q = +751 mb.", "Spin–orbit coupling is left out, which can move the gradients at and beside Ir.", "By ABINIT in r²SCAN, with every atom held where it was in our DFT code's calculation, the isomer shift of ¹⁹³Ir is +2.11 mm/s at Ir. ABINIT freezes the core electrons, so it has a straight-line calibration of its own, which misses 7 measured sites by 0.18 mm/s on average.", "ABINIT's shift is for our DFT code's structure, and comes from a line of its own, fitted to nearly the same measured crystals. The number of sites follows from the structure, which the repeat holds, so it isn't checked.", "In our repeats of about 150 crystals, VASP's gradients of over 10²¹ V/m² at Os to Hg differed in size from those of our DFT code by a median 19%, and were the larger four times in five."]}], "notes_on_the_results": {"notes": ["The parameters are for atoms at rest. Velocities are for the γ ray of 73 keV. The splitting has the sign of eQVzz, for the ground level's tabulated quadrupole moment Q of +751 mb (Stone, IAEA, INDC(NDS)-0833, 2021).", "By Löwdin's projections in our DFT code, Ir's d orbitals hold 8.07 electrons, and dxy + dx²−y² − (dxz + dyz)/2 − dz² is −0.02, with z along the axis of Vzz. These counts move charge from anions to cations, so they compare only between sites with like neighbours, and to about 0.03 electron. A positive imbalance makes Vzz more positive, but uneven p orbitals, which aren't counted, often outweigh it.", "The isomer shift is against Ir metal, from the density at the nucleus by a straight line that is fitted to the measured shifts of 7 sites. So few sites make the known error itself unsure, and five of them are complex ions, which we calculated in salts of our own choice."]}, "run_times": {"this_property": ["Our DFT code, r²SCAN single point with electric field gradients (12 atoms, 576 k-points): 3.0 min on 4 vCPUs (Intel Xeon).", "Our DFT code, r²SCAN single point with electric field gradients on a coarser k-mesh as a check (12 atoms, 320 k-points): 49 s on 4 vCPUs (Intel Xeon).", "Our DFT code, r²SCAN single point (12 atoms, 320 k-points): 21 s on 16 vCPUs (AMD EPYC).", "Together these used 21 vCPU-minutes."]}}